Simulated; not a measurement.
{"formula": "Si", "space_group": "Fd-3m", "property": "point defect", "of": {"defect": "interstitial Na"}, "method": {"name": "r²SCAN supercell at one k-point, searched from several starting structures in PBEsol, corrected for its size, and set against HSE06's band edges, with the energies of the states that are stable or nearly so from a larger supercell of 128 atoms", "program": "VASP 6.6.1, with our DFT code for the band edges and the permittivity, and pydefect 0.10.1 for the correction", "known_error": "This sort of defect wasn't checked systematically, but donors' levels deeper than 0.1 eV were 0.4 eV from measured ones on average, and anion vacancies' 0.6 eV; formation energies were 0.5 eV off for Schottky and Frenkel pairs, nearly all in halides, and a like calculation of neutral oxygen vacancies was 0.8 eV off; those tests had no larger supercell."}, "notes": ["Charges from +1 to −1 were calculated, in a supercell of 54 atoms whose images lie 11.5 Å apart. There, at one mean-value k-point, away from Γ, VASP relaxed five defect structures with PBEsol, and then, with r²SCAN, the best at each charge that the defect held. A relaxation stops, often at its first step in the second functional, once it is predicted to gain under 4 meV more in the first or 8 meV in the second, and that gain is counted. One that runs out of steps may have up to 50 meV left. The size correction (after Kumagai and Oba) uses a static permittivity of 11.7.", "Only the nearest neighbours are listed, so longer bonds may be left out."], "structure": {"origin_choice": 2, "cell": {"a": 5.444}, "sites": [["Si", "8a", 0.125, 0.125, 0.125]], "relaxed_in": "r²SCAN", "starting_structure": "a measured one from the Crystallography Open Database"}, "values": {"host_band_gap_eV": 1.15, "stable_charges": [1, 0], "transition_levels": [{"charges": "+1/0", "above_valence_band_eV": 1.12, "below_conduction_band_eV": 0.03, "kind": "shallow donor"}], "formation_energy_with_fermi_level_at_valence_band_top_eV": {"+1": 1.04, "0": 2.15}, "formation_energy_with_fermi_level_in_mid_gap_eV": 1.61, "growth_for_these_energies": {"favours_the_defect": "most", "chemical_potentials_from_elements_at_0_K_eV": {"Na": -0.14}, "in_equilibrium_with": ["solid NaSi from the Materials Project"]}}, "measured": ["Measured on Si (Fd-3m): defect level below the conduction band 0.032 eV (for Na, donor, interstitial, implanted, annealed 720 C).", "Measured on Si (Fd-3m): defect level below the conduction band 0.032 eV (for Na, donor, interstitial, ion-implanted, annealed 670 C).", "Measured on Si (Fd-3m): defect level below the conduction band 0.032 eV (for Na, donor, interstitial, implanted, annealed 670 C)."], "ground_state": {"method": "r²SCAN", "program": "our DFT code", "energy_above_hull_meV_per_atom": 0, "magnetic_order": "none"}, "notes_on_the_results": {"notes": ["Aligned by the mean electrostatic potential, HSE06's valence-band top lies 0.27 eV below r²SCAN's, and its conduction-band bottom 0.09 eV above r²SCAN's, whose gap is 0.79 eV with the supercell's settings. Unless it is said below, a deep level stays put while those edges move, so its depth changes by that edge's shift.", "With r²SCAN, VASP also relaxed the states that are stable or nearly so in a larger supercell, of 128 atoms whose images lie 15.4 Å apart, and corrected them likewise. That changed their energies by −0.04 eV at +1. The results include those changes, while the structures and any other state's energy are the first cell's. Counting from the valence-band top, the first cell alone gave (+1/0) shallow, about 0.028 eV from the conduction-band bottom by a hydrogen-like model.", "The level (+1/0) is shallow: no deeper state of its electron was found by a search that began in PBEsol, and a hydrogen-like model with a calculated band mass of 0.28 free-electron masses binds it by roughly 0.028 eV.", "At a charge of +1, it has 10 Si at 2.49 to 2.78 Å.", "From its element at 0 K, whatever else that would form, it costs 0.14 eV less.", "The remaining notes are on the crystal's structure and ground state.", "At its size, the gap in r²SCAN is typically 20 to 40% too narrow, by our tests, and can be under half the real one."]}, "run_times": {"this_property": ["Our DFT code, r²SCAN single point (2 atoms, 6×6×6 k-mesh): 5 s on 4 vCPUs (Intel Xeon).", "Our DFT code, HSE06 single point with band energies (2 atoms, 7×7×7 k-mesh, bands at 3 k-points): 4 s on 16 vCPUs (Intel Xeon).", "Our DFT code, r²SCAN single point with band energies (2 atoms, 432 k-points, bands at 4 k-points): 5 s on 4 vCPUs (Intel Xeon).", "Our DFT code, r²SCAN DFPT Γ-point phonons, permittivity and Born charges with their ground state (2 atoms, 7×7×7 k-mesh, 12×12×12 k-mesh for the density and further k-points of its own for the field's response): 14 s on 4 vCPUs (Intel Xeon).", "pydefect, finite-size charge corrections, 6 runs: 2 s each on 4 vCPUs (Intel Xeon), summing to 12 s.", "Its runs, timed or not, include those on the perfect crystal, and any on an element, but not those behind its hull of competing phases."]}}